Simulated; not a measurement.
{"title": "The resistivity that dilute Al adds to PtSi", "method": "Plane-wave PAW DFT in our DFT code, at 570 eV with a Fermi–Dirac smearing of 0.1 eV. In a small cell of 64 sites, PBEsol relaxed each defect from one or more shaken starts with no symmetry, and the lowest end was searched for lower electronic and magnetic states in each functional but LAK, which is run without spin, and only where PBEsol finds no moment. A moment that gains under 0.01 eV is dropped. That form, and up to two within 0.2 eV of it, were then relaxed with their symmetry held in a large cell of 192 sites at the crystal's own lattice, which chose between them. The resistivity is that of a lone defect in the infinite metal, to all orders in the large cell's self-consistent potential (on 3×3×3 k-points), and is averaged over its equivalent sites and orientations. One at.% is one defect for each 100 of the crystal's atoms. r²SCAN, RPBE and LAK take the same structure, scaled to their own volume of the crystal. It's the cold, dilute limit, with no phonons, clusters or Kondo effect, and with no spin–orbit coupling unless that is named.", "our tests": "In our r²SCAN tests on about ten symmetric defects in six good metals, a denser mesh or a smearing of 0.04 eV changed the resistivity by at most 2%, and a cell of half the size by at most 4% (or 5% for one very weak scatterer). On 28 impurities' places, about twice as many fresh starts of the same kinds found nothing lower by more than about 0.01 eV, but other kinds of start often did. The functionals' spread is no bound on the error. Where H, B, C, N, O, F, P, S, Cl or Ar stands for a host atom, it was also searched from farther off that site. That found a lower form or pair at about one site in five, as their records say. Other guests had that search only in a few roomy hosts. About 600 of the searched sites also had a wider search in VASP, which led to a still lower form or pair at about 4% of them, so some of the rest probably have one too.", "lab check": "This method passed its lab check on elemental metals. The main method differed from the measured residual resistivities of 67 solutes and vacancies, in 12 elemental metals, by 30% on average, where our limit for passing is 35%. The 6 vacancies were off by a factor of 1.6 on average (5 too high), and the 12 solutes in cobalt by a factor of 1.6 on average (11 too low). The worst was a magnetic solute, too low by a factor of 4.9 in r²SCAN, but within a quarter in three other functionals. The main method differed from 6 less certain values, among them Ru's only two, by a factor of 2.3 on average. We found no measurement for Rh, Ir or a compound.", "host": {"formula": "PtSi", "structure": "MnP type", "space group": "Pnma (62)", "a, b and c in PBEsol, Å": [5.58, 3.608, 5.919], "note": "In r²SCAN this crystal distorted by about 0.1 Å throughout its point defects' cells, so PBEsol relaxes it, and the other functionals only take that structure. In our separate runs the perfect crystal also has imaginary harmonic phonons in r²SCAN and RPBE, and very slight ones in PBEsol, though they hadn't converged with their meshes."}, "defects": [{"defect": "Al on the Si site", "the added resistivity in the dilute limit, in µΩ·cm per at.%, as a mean over directions": {"PBEsol": 2.54, "r²SCAN": 2.56, "RPBE": 2.71, "LAK": 2.58}, "the methods' range, as % of their mean": 7, "that resistivity along each axis, in PBEsol": {"a": 2.31, "b": 2.63, "c": 2.66}, "that resistivity from the small cell, in PBEsol": {"relaxed": 2.6, "with the host's atoms left on their sites": 2.5, "relaxed, with spin–orbit coupling": 2.97}, "the relaxed defect, in PBEsol": {"nearest atoms' distances from it, Å (and those of their sites in the perfect crystal)": ["2 Pt at 2.50 (2.41)", "1 Pt at 2.50 (2.46)", "1 Pt at 2.59 (2.57)", "2 Pt at 2.65 (2.63)", "2 Si at 2.84 (2.87)"], "largest move of a host atom, Å": 0.09, "swelling of the crystal at a fixed number of sites, Å³, from the stress": 0.5, "Bader charge, e": 2.05, "host atoms' median Bader charges, e": {"Si": 1.12, "Pt": -1.12}}, "search": {"starts": 1}}, {"defect": "Al on the Pt site", "the added resistivity in the dilute limit, in µΩ·cm per at.%, as a mean over directions": {"PBEsol": 34.8, "r²SCAN": 34.6, "RPBE": 35.2, "LAK": 34.7}, "the methods' range, as % of their mean": 2, "that resistivity along each axis, in PBEsol": {"a": 32.0, "b": 26.6, "c": 45.9}, "that resistivity from the small cell, in PBEsol": {"relaxed": 34.6, "with the host's atoms left on their sites": 36.3, "relaxed, with spin–orbit coupling": 36.8}, "the relaxed defect, in PBEsol": {"nearest atoms' distances from it, Å (and those of their sites in the perfect crystal)": ["1 Si at 2.49 (2.41)", "2 Si at 2.53 (2.54)", "1 Si at 2.55 (2.60)", "1 Pt at 2.65 (2.82)", "2 Si at 2.68 (2.55)", "2 Pt at 2.77 (2.81)", "1 Pt at 2.90 (2.99)"], "largest move of a host atom, Å": 0.17, "distance from the site's middle, Å": 0.15, "swelling of the crystal at a fixed number of sites, Å³, from the stress": 1.3, "Bader charge, e": 2.02, "host atoms' median Bader charges, e": {"Si": 1.12, "Pt": -1.12}}, "search": {"starts": 1}}], "where it sits": {"about": "Each place's energy over the lowest one's, in eV, with any host atom that it replaces returned to the crystal. Vibrations are left out, and this doesn't say how much dissolves. The energies depend on the host's chemical potentials, and are given at the two outer bounds, where one of its own point defects costs nothing. A compound that forms a second phase first can stop an eV or more short of either. A functional is left out if those defects lack it, or if in it they would form by themselves. A place that is lowest at both bounds is lowest at any composition, and otherwise these don't settle it.", "at the bound that is rich in Pt": {"on the Si site": {"PBEsol": 0.0, "r²SCAN": 0.0, "RPBE": 0.0}, "on the Pt site": {"PBEsol": 2.89, "r²SCAN": 2.44, "RPBE": 2.3}}, "at the bound that is rich in Si": {"on the Si site": {"PBEsol": 0.0, "r²SCAN": 0.0, "RPBE": 0.0}, "on the Pt site": {"PBEsol": 0.96, "r²SCAN": 1.33, "RPBE": 1.15}}, "halfway between those": {"on the Si site": {"PBEsol": 0.0, "r²SCAN": 0.0, "RPBE": 0.0}, "on the Pt site": {"PBEsol": 1.92, "r²SCAN": 1.88, "RPBE": 1.73}}}, "series": ["The resistivity of Al in place of an atom in conductors for wiring", "The resistivity of foreign atoms on the Si site of PtSi", "The resistivity of foreign atoms on the Pt site of PtSi"], "structures, in PBEsol": {"crystal": {"primitive vectors, Å": [[0.0, -3.6078, 0.0], [-5.5804, 0.0, 0.0], [0.0, 0.0, -5.9187]], "atoms, Å": ["Si -1.7996 -2.7058 -2.4607", "Si -3.7808 -0.9019 -3.4579", "Si -4.5898 -2.7058 -0.4986", "Si -0.9906 -0.9019 -5.42", "Pt -2.8051 -2.7058 -4.7822", "Pt -2.7753 -0.9019 -1.1365", "Pt -0.0149 -2.7058 -4.0958", "Pt -5.5654 -0.9019 -1.8229"], "supercell, in primitive vectors": [[-3, 2, 0], [-3, -2, 0], [3, 0, 2]]}, "Al on the Si site": {"place in the crystal, Å": [-1.8, -2.706, -2.461], "nearest atoms, from there": ["Al -0.004 0 0.048", "Pt 1.825 0 -1.656", "Pt -1.002 -1.884 1.355", "Pt -1.002 1.884 1.355", "Pt -1.002 0 -2.343", "Pt 1.827 1.821 0.637", "Pt 1.827 -1.821 0.637", "Si -1.957 -1.791 -0.981", "Si -1.957 1.791 -0.981", "Si -2.767 0 1.943", "Si 2.776 0 1.944", "Si 0.801 -1.789 -2.946", "Si 0.801 1.789 -2.946", "Si 0.805 1.808 2.943", "Si 0.805 -1.808 2.943", "Si 0.005 -3.61 -0.003", "Si 0.005 3.61 -0.003", "Pt -1.004 0 3.587", "Pt -3.795 0 -1.64", "Si 3.6 1.8 -1.003", "Si 3.6 -1.8 -1.003", "Pt -3.773 -1.802 0.634", "Pt -3.773 1.802 0.634", "Pt 1.786 -3.607 -1.639", "Pt 1.786 3.607 -1.639", "Pt -1.005 -3.608 -2.319", "Pt -1.005 3.608 -2.319"]}, "Al on the Pt site": {"place in the crystal, Å": [-2.805, -2.706, -4.782], "nearest atoms, from there": ["Al 0.089 0 -0.114", "Si -0.943 -1.774 1.367", "Si -0.943 1.774 1.367", "Si 0.897 0 2.303", "Si -1.836 0 -1.701", "Pt 2.64 0 0.609", "Si 1.883 -1.907 -0.689", "Si 1.883 1.907 -0.689", "Pt -2.717 0 0.606", "Pt 0.027 1.765 -2.251", "Pt 0.027 -1.765 -2.251", "Pt 0.007 -3.572 0.006", "Pt 0.007 3.572 0.006", "Si 1.015 0 -3.601", "Si 3.784 0 -1.654", "Pt 0.018 -1.825 3.706", "Pt 0.018 1.825 3.706", "Si -3.761 1.815 -0.642", "Si -3.761 -1.815 -0.642", "Si -1.786 3.609 -1.626", "Si -1.786 -3.609 -1.626", "Si 1 -3.608 2.328", "Si 1 3.608 2.328", "Pt -2.754 -1.786 2.954", "Pt -2.754 1.786 2.954", "Pt 2.789 1.795 2.927", "Pt 2.789 -1.795 2.927"]}}, "run_times": ["PBEsol relaxation of the perfect crystal in our DFT code (8 atoms): 22 s on 8 vCPUs (AMD EPYC).", "PBEsol relaxations from several starts, without symmetry, in our DFT code, 2 runs (64 atoms): 168 to 284 s each on 16 vCPUs (AMD EPYC, Intel Xeon).", "PBEsol search for lower electronic states in our DFT code, 2 runs (64 atoms): 145 to 245 s each on 16 vCPUs (AMD EPYC, AMD EPYC 9R45).", "r²SCAN stresses of the perfect crystal, for its volume, in our DFT code (8 atoms): 45 s on 8 vCPUs (AMD EPYC).", "r²SCAN search for lower electronic states in our DFT code, 2 runs (64 atoms): 568 to 609 s each on 16 vCPUs (Intel Xeon 6975P-C).", "RPBE stresses of the perfect crystal, for its volume, in our DFT code (8 atoms): 37 s on 8 vCPUs (AMD EPYC).", "RPBE search for lower electronic states in our DFT code, 2 runs (64 atoms): 272 to 324 s each on 16 vCPUs (Intel Xeon 6975P-C).", "PBEsol relaxation in our DFT code, 2 runs (192 atoms): 389 to 411 s each on 16 vCPUs (AMD EPYC).", "PBEsol residual resistivity in our DFT code, 6 runs (64 to 192 atoms): 108 to 658 s each on 16 vCPUs (AMD EPYC, Intel Xeon, Intel Xeon 6975P-C).", "r²SCAN residual resistivity in our DFT code, 2 runs (192 atoms): 818 to 1,106 s each on 16 vCPUs (Intel Xeon, Intel Xeon 6975P-C).", "RPBE residual resistivity in our DFT code, 2 runs (192 atoms): 601 to 634 s each on 16 vCPUs (Intel Xeon 6975P-C).", "LAK stresses of the perfect crystal, for its volume, in our DFT code (8 atoms): 73 s on 8 vCPUs (Intel Xeon).", "LAK residual resistivity in our DFT code (192 atoms): 1,204 s on 16 vCPUs (Intel Xeon).", "PBEsol+SOC residual resistivity in our DFT code, 2 runs (64 atoms): 512 to 679 s each on 16 vCPUs (AMD EPYC, Intel Xeon).", "PBEsol single point on the perfect supercell in our DFT code, 2 runs (64 to 192 atoms): 10 to 32 s each on 16 vCPUs (AMD EPYC).", "r²SCAN single point on the perfect supercell in our DFT code (192 atoms): 41 s on 16 vCPUs (AMD EPYC).", "RPBE single point on the perfect supercell in our DFT code (192 atoms): 35 s on 16 vCPUs (AMD EPYC).", "PBEsol stresses of the perfect crystal, for its volume, in our DFT code (8 atoms): 42 s on 8 vCPUs (AMD EPYC).", "LAK residual resistivity in our DFT code, in which at least one calculation stopped for want of memory: 411 s on 16 vCPUs (Intel Xeon).", "LAK residual resistivity in our DFT code (192 atoms): 35 s on one H100."]}